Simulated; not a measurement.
{"formula": "Cr5MnSi2", "space_group": "P-4m2", "property": "a calculation that gave no result", "of": {"calculation": "magnetocrystalline anisotropy", "settings": {"functional": "r2SCAN", "self-consistent": false}}, "method": {"name": "magnetocrystalline anisotropy, for the crystal as relaxed in r²SCAN", "program": "dft"}, "notes": ["The remaining notes are on the crystal's structure and ground state.", "r²SCAN puts the magnetic metals Cr, Fe and Co too low in energy beside many of their compounds, so one that has been made can seem unstable, most of all where that element is among its competing phases.", "r²SCAN can give a metal moments that are too large, or that the real one lacks, and can choose the wrong order."], "caution": "The crystal's structure or ground state is in some doubt; see the notes after the results.", "structure": {"cell": {"a": 4.516, "c": 4.537}, "sites": [["Cr", "1a", 0, 0, 0], ["Cr", "4k", 0.2489, 0.5, 0.2476], ["Mn", "1d", 0, 0, 0.5], ["Si", "2g", 0, 0.5, 0.7473]], "relaxed_in": "r²SCAN", "starting_structure": "a guess, made by putting other elements into another crystal's structure, and relaxing or resizing it with learned potentials"}, "ground_state": {"method": "r²SCAN", "program": "dft", "energy_above_hull_meV_per_atom": 41, "magnetic_order": "ferrimagnetic"}, "notes_on_the_results": {"notes": ["The anisotropy is not settled, since the spins' response to spin–orbit coupling comes out unstable. An unstable response may be the method's fault, or the calculated collinear order may be no minimum.", "The remaining notes are on the crystal's structure and ground state.", "In its magnetic order, a distortion strains the crystal by up to 0.2% and shifts atoms by up to 0.02 Å, which is averaged out in the structure that is given."]}, "run_times": {"this_calculation": ["r²SCAN single point with force-theorem magnetic anisotropy, stopped by an error, 3 runs (8 atoms, 384 k-points, spin-polarised): 75 to 94 s each on 16 vCPUs (AMD EPYC), summing to 4.1 min."]}}